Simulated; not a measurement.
{"formula": "K3AsF6", "space_group": "P2_1/c", "property": "effective masses", "method": {"name": "r²SCAN without spin–orbit coupling or phonons, as the bare bands' conductivity masses, averaged over each edge's carriers at 300 K", "program": "The DFT code and BoltzTraP2 26.3.1", "known_error": "We have no test on bands as narrow as its holes', whose masses depend strongly on the functional, and whose real carriers often hop as small polarons, while in our tests the electrons' masses of 12 semiconductors were 8% off HSE06's."}, "notes": ["A carrier's mass is the harmonic mean over directions.", "The distance to the next band is the least at one k-point, among the states within 0.1 eV of the edge.", "Spin–orbit coupling splits a degenerate valence top, and can make the holes' density-of-states mass lighter.", "Coordinates of k are in the reciprocal axes of the conventional cell.", "The remaining notes are on the crystal's structure and ground state.", "The gap of a halide in r²SCAN is typically 25 to 35% too narrow, by our tests."], "caution": "The crystal's structure or ground state is in some doubt; see the notes after the results.", "values": {"electron_mass_mₑ": 2.0, "electron_masses_by_direction_mₑ": {"at 13° from a": 1.6, "along b": 2.1, "at 13° from the normal to the ab plane": 2.7}, "electron_density_of_states_mass_mₑ": 3.3, "effective_density_of_conduction_states_at_300_K_per_cm3": 1.5e+20, "conduction_bottom_at": "zone-boundary point k = (0, 0.5, 0.5)", "distance_to_the_next_conduction_band_eV": 0.0, "hole_mass_mₑ": 8.6, "hole_masses_by_direction_mₑ": {"along b": 6.7, "at 18° from the normal to the ab plane": 9.9, "at 18° from a": 10}, "hole_density_of_states_mass_mₑ": 12, "effective_density_of_valence_states_at_300_K_per_cm3": 1.1e+21, "valence_top_at": "zone-boundary point k = (0, 0.5, 0.5)", "distance_to_the_next_valence_band_eV": 0.0}, "structure": {"cell": {"a": 6.163, "b": 6.452, "c": 10.692, "beta": 124.78}, "sites": [["K", "2a", 0, 0, 0], ["K", "4e", 0.2284, 0.0571, 0.747], ["As", "2d", 0.5, 0, 0.5], ["F", "4e", 0.1829, 0.176, 0.4524], ["F", "4e", 0.2655, 0.7375, 0.4333], ["F", "4e", 0.3887, 0.0497, 0.2808]], "relaxed_in": "r²SCAN", "starting_structure": "a calculated one from the Open Quantum Materials Database"}, "ground_state": {"method": "r²SCAN", "program": "dft", "energy_above_hull_meV_per_atom": 71, "magnetic_order": "none"}, "notes_on_the_results": {"notes": ["Two bands meet at the conduction bottom, to within 5 meV.", "Two bands meet at the valence top, to within 5 meV.", "The remaining notes are on the crystal's structure and ground state.", "Learned potentials relaxed some other structures of this formula and put them higher, and DFT didn't calculate them, so one may still be lower."]}, "run_times": {"this_property": ["r²SCAN single point with band energies, 6 runs (20 atoms, 36 k-points): from 10 s (bands at 50 k-points) to 35 s (bands at 320 k-points) on 16 vCPUs, summing to 2.1 min.", "BoltzTraP2, band interpolation and Boltzmann transport (20 atoms, 6 bands, 600 irreducible k-points): 21 s on 4 vCPUs (AMD EPYC).", "Together these used 36 vCPU-minutes."]}}